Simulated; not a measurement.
{"formula": "PdF4", "space_group": "Fdd2", "property": "spin–orbit splittings at the band edges", "method": {"name": "r²SCAN with spin–orbit coupling", "program": "dft", "known_error": "In our tests on 11 semiconductors with no atom heavier than tellurium, r²SCAN's split-off energies were typically 5% under the measured ones (in Carrier and Wei, arXiv:cond-mat/0403409), while its gaps are usually too narrow, and its spin splittings have had only one test against measurement (Sakano et al., arXiv:1205.3005)."}, "notes": ["The bands, and so the gap, were made self-consistent with spin–orbit coupling, with no atom moved.", "Coordinates of k are in the reciprocal axes of the conventional cell.", "The remaining notes are on the crystal's structure and ground state.", "In our tests on compounds of Rh, Ir, Pd, Pt or Au with oxygen or a halogen, the gap in r²SCAN was typically 30 to 50% narrower than HSE06's, which may itself be too wide."], "values": {"r²SCAN_gap_without_the_coupling_eV": 1.29, "r²SCAN_gap_with_the_coupling_eV": 1.29, "valence_top_at": "near k = (0, 0.04, 0)", "conduction_bottom_at": "near k = (0.19, 0.38, 0)", "valence_spin_splitting_meV": 2, "valence_spin_splitting_coefficient_α_eV_Å": "under 0.05", "conduction_spin_splitting_meV": 8}, "structure": {"cell": {"a": 9.159, "b": 9.426, "c": 5.794}, "sites": [["Pd", "8a", 0, 0, 0], ["F", "16b", 0.1132, 0.0894, 0.7807], ["F", "16b", 0.1144, 0.0915, 0.2589]], "relaxed_in": "r²SCAN", "starting_structure": "a measured one from the Crystallography Open Database"}, "ground_state": {"method": "r²SCAN", "program": "dft", "energy_above_hull_meV_per_atom": 0, "magnetic_order": "none"}, "notes_on_the_results": {"notes": ["Without the coupling, neither edge is a threefold level that lies clear of the other bands, so no split-off energy is given.", "Spins at the valence edge: the band's two branches lie 2.3 meV apart. The edge lies 0.028 Å⁻¹ from Γ, where time reversal makes them meet, and under 1 meV higher than the band there. Near Γ they have no splitting that is linear in k, or one with a coefficient under 0.05 eV Å.", "Spins at the conduction edge: the band's two branches lie 8.4 meV apart. The edge is a valley away from the k-points at which time reversal makes them meet, so it has no Rashba coefficient. Of such points the band comes nearest to the edge at Γ, 26 meV higher, near which its branches part by 2αk, with α of 0.06 eV Å across [0 0 1] and next to nothing along it."]}, "run_times": {"this_property": ["r²SCAN+SOC single point with band energies (10 atoms, 72 k-points, with a search for the band edges): 47 s on 16 vCPUs (AMD EPYC)."]}}